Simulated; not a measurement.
{"formula": "TiCr", "space_group": "P2_1/m", "property": "plasma frequency and Fermi velocity", "method": {"name": "r²SCAN", "program": "The DFT code and BoltzTraP2 26.3.1", "known_error": "In our tests on 28 metals, its plasma frequencies missed the measured ones by 13% in the median and were mostly too high, most of all in the magnets Fe and FeSn, at 1.7 and 2.6 times the measured."}, "notes": ["BoltzTraP2 interpolated the bands from 670 irreducible k-points. The sums over the Fermi surface are at 300 K, without spin–orbit coupling. The plasma frequency is Drude's, unscreened. All electrons are taken to have one mean free path λ, which isn't calculated. Correlations that make electrons heavier are left out.", "These are the figures of the magnetic order that is given, and can change much with that order.", "The remaining notes are on the crystal's structure and ground state.", "r²SCAN puts the magnetic metals Cr, Fe and Co too low in energy beside many of their compounds, so one that has been made can seem unstable, most of all where that element is among its competing phases.", "r²SCAN can give a metal moments that are too large, or that the real one lacks, and can choose the wrong order."], "values": {"plasma_frequency_eV": 2.55, "rms_fermi_velocity_1e5_m_per_s": 2.4, "resistivity_times_mean_free_path_1e-16_ohm_m2": 19.7, "lowest_plasma_frequency_eV": 2.06, "highest_plasma_frequency_eV": 2.82, "resistivity_times_mean_free_path_along_best_axis_1e-16_ohm_m2": 15.5, "resistivity_times_mean_free_path_along_worst_axis_1e-16_ohm_m2": 30.3}, "structure": {"cell": {"a": 5.17, "b": 4.349, "c": 5.383, "beta": 100.73}, "sites": [["Ti", "2e", 0.1165, 0.25, 0.1828], ["Ti", "2e", 0.6626, 0.25, 0.4456], ["Cr", "2e", 0.1496, 0.25, 0.6969], ["Cr", "2e", 0.6092, 0.25, 0.9364]], "relaxed_in": "r²SCAN", "starting_structure": "a calculated one from the Open Quantum Materials Database"}, "ground_state": {"method": "r²SCAN", "program": "dft", "energy_above_hull_meV_per_atom": 76, "magnetic_order": "antiferromagnetic"}, "notes_on_the_results": {"notes": ["The plasma frequency is 2.82 eV along b, 2.70 at 10° from c and 2.06 at 10° from the normal to the bc plane, with a root mean square of 2.55. On their own k-mesh, these sums have 0.64 states per eV and atom at the Fermi level.", "The resistivity times λ is 15.5 × 10⁻¹⁶ Ω m² along b, 18.4 at 9° from c and 30.3 at 9° from the normal to the bc plane, with a harmonic mean of 19.7."]}, "run_times": {"this_property": ["r²SCAN single point with band energies, 6 runs (16 atoms, 378 k-points, spin-polarised): from 30 s (bands at 247 k-points) to 2.5 min (bands at 320 k-points) on 16 vCPUs, summing to 7.8 min.", "BoltzTraP2, band interpolation and Boltzmann transport, 3 runs (16 atoms, 24 bands): from 5 s (98 irreducible k-points) to 7 s (670 irreducible k-points) on 4 vCPUs (Intel Xeon), summing to 17 s.", "Together these used 2.1 vCPU-hours."]}}